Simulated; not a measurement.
{"formula": "Cs2NaCeBr6", "space_group": "Fm-3m", "property": "relaxed structure and formation energy", "method": {"name": "r²SCAN+U (U = 1 eV on Ce)", "program": "dft", "known_error": "On oxides and halides of Ce and uranium in our tests, it missed measured formation enthalpies by 0.04 eV per atom on average."}, "notes": ["A learned potential took the relaxation's first steps, and DFT finished it. No distortion of lower symmetry was looked for, except any that an order of spins or orbitals brings, so the crystal may be unstable against one.", "The hull is built from a list of measured and predicted phases of these elements, in the same method. Most of those were relaxed by a learned potential and then loosely by DFT, which in a few left the potential's cell as it was.", "The energies of the metals with a U, and of O₂, F₂ and Cl₂, each have a shift that is fitted to measured formation enthalpies.", "The formation energy is relative to bcc Cs, bcc Na, Ce's fitted energy and solid Br₂.", "Our list of phases has no other structure of this formula, so none was compared.", "The electrons with a U may settle in several states, and this is the lowest that a search found in this cell. The moment on Ce is the spin alone, without the orbital moment, which opposes the spin and is usually larger.", "In our tests on UO₂, CeO₂ and CeF₃, the gap in r²SCAN+U was about 1 to 3 eV too narrow (against the measured gaps in Chen and Kaltsoyannis, J. Phys. Chem. C 126, 11426, 2022; Lukens et al., Chemical Science, 2023; and Itoh et al., Journal of Luminescence, 2009).", "r²SCAN+U can choose the wrong magnetic order, or give one to a crystal that really has none."], "caution": "Some of these results are doubtful; see the notes after them.", "values": {"formation_energy_eV_per_atom": -2.119, "energy_above_hull_meV_per_atom": 2, "band_gap_eV": 2.12, "gap_is_direct": true, "least_direct_gap_eV": 2.12, "density_g_per_cm3": 3.92, "volume_Å3_per_atom": 38.5, "magnetic_order": "ferromagnetic", "kind_of_order_is_decided_in_this_method": false, "net_moment_μB_per_formula_unit": 1.0, "dimensions_of_bonding": 3, "is_polar": false, "nearest_neighbours_Å": {"Na–Br": 2.88, "Ce–Br": 2.89, "Cs–Br": 4.08}, "neighbours": {"Cs": "12 Br at 4.08 Å [CsBr₁₂ cuboctahedron]", "Na": "6 Br at 2.88 Å [NaBr₆ octahedron]", "Ce": "6 Br at 2.89 Å [CeBr₆ octahedron]", "Br": "1 Na at 2.88 Å, 1 Ce at 2.89 Å and 4 Cs at 4.08 Å"}, "lowest_mixture_of_other_formulas": [{"formula": "Cs2CeBr5", "space_group": "Pnma", "share_of_atoms": 0.8, "formation_energy_eV_per_atom": -2.199, "structure_is_by_analogy": true}, {"formula": "NaBr", "space_group": "Fm-3m", "share_of_atoms": 0.2, "formation_energy_eV_per_atom": -1.807, "structure_is_from": "the Materials Project"}], "energy_above_that_mixture_meV_per_atom": 2}, "structure": {"cell": {"a": 11.548}, "sites": [["Cs", "8c", 0.25, 0.25, 0.25], ["Na", "4a", 0, 0, 0], ["Ce", "4b", 0.5, 0.5, 0.5], ["Br", "24e", 0.2496, 0, 0]], "relaxed_in": "r²SCAN+U (U = 1 eV on Ce)", "before_relaxation": {"source": "a calculated one from the Alexandria database", "space_group": "Fm-3m", "cell": {"a": 11.683}, "sites": [["Cs", "8c", 0.25, 0.25, 0.25], ["Na", "4a", 0, 0, 0], ["Ce", "4b", 0.5, 0.5, 0.5], ["Br", "24e", 0.2516, 0, 0]]}}, "notes_on_the_results": {"notes": ["Through its 6 Br, Na shares corners with 6 Ce. Through its 6 Br, Ce shares corners with 6 Na. That count leaves out Cs.", "The relaxed crystal is itself among the listed phases, one built by analogy with a form of Cs₂NaNdBr₆.", "The magnetic order is undecided, since the lowest states are too close to rank with confidence. The spins lie 8.2 Å or more apart and hardly couple, so they would be paramagnetic at all but the lowest temperatures.", "Occupations of the f shells' natural orbitals, out of 1 for each spin, with U = 1 eV on Ce: Ce, majority 1.00, 0.03 × 3, 0.01 × 3 and minority 0.02 × 3, 0.01 × 3, 0.00.", "The band gap is direct, at L. Both edges of the gap belong to the majority spin. The valence bands are as high at W, to within 0.01 eV."]}, "run_times": {"relaxation_and_ground_state": ["The learned potential PET-MAD, first guess at the structure, which DFT may not use (10 atoms): 12 s on 4 vCPUs (AMD EPYC).", "r²SCAN+U single point, 8 runs: from 7 s (10 atoms, 16 k-points, light settings) to 55 s (10 atoms, 3×3×3 k-mesh, spin-polarised) on 4 vCPUs (Intel Xeon), summing to 3.8 min.", "r²SCAN+U search for the lowest filling of the orbitals, 2 runs (10 atoms, 2×2×2 k-mesh, spin-polarised, light settings): 13 to 21 s each on 4 vCPUs (Intel Xeon).", "r²SCAN+U relaxation (10 atoms, 3×3×3 k-mesh, spin-polarised, 5 steps): 64 s on 4 vCPUs (Intel Xeon).", "r²SCAN+U relaxation, 3 runs (spin-polarised, 2 steps): from 24 s (10 atoms, 5×5×5 k-mesh) to 68 s (20 atoms, 64 k-points) on 16 vCPUs (Intel Xeon), summing to 2.0 min.", "r²SCAN+U single point with band energies, 2 runs (10 atoms, 128 k-points, spin-polarised): 8 s (bands at 21 k-points) and 25 s (bands at 22 k-points) on 16 vCPUs.", "Together these used 63 vCPU-minutes."]}}